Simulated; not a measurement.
{"formula": "SbI3Br2Cl6", "space_group": "P-1", "property": "Mössbauer parameters", "of": {"nucleus": "121Sb"}, "method": {"name": "r²SCAN+rVV10", "program": "dft", "known_error": "In our tests its isomer shifts missed 16 measured ones by 0.5 mm/s on average, and its quadrupole couplings missed 83 measured ones of various elements, three of them Sb's, by 10% in the median."}, "notes": ["The parameters are for atoms at rest. Velocities are for the γ ray of 37.13 keV. The coupling is eQVzz, for the ground level's tabulated quadrupole moment Q of −543 mb (Stone, IAEA, INDC(NDS)-0833, 2021).", "The isomer shift is against InSb, from the density at the nucleus by a straight line that is fitted to the measured shifts of 16 sites. In our tests that line put InSb itself at +0.47 mm/s, and not at zero. How well it ranks similar crystals hasn't been tested.", "Spin–orbit coupling is left out, which can move the gradients at and beside Sb and I. In our tests it moved some heavy elements' by next to nothing, and Bi's in Bi₂Se₃ by over half.", "Where the asymmetry is near 1, the signs and Vzz's axis say little."], "caution": "The crystal's structure or ground state is in some doubt; see the notes after the results.", "values": {"sites": {"Sb": {"isomer_shift_mm_per_s": 4.42, "quadrupole_coupling_mm_per_s": -3.34, "Vzz_1e21_V_per_m2": 7.62, "asymmetry": 0.85, "Vzz_axis": "towards a neighbouring Cl"}}}, "structure": {"cell": {"a": 7.147, "b": 7.251, "c": 7.714, "alpha": 88.02, "beta": 96.68, "gamma": 98.41}, "sites": [["Sb", "1a", 0, 0, 0], ["I", "1g", 0, 0.5, 0.5], ["I", "2i", 0.3346, 0.7312, 0.6709], ["Br", "2i", 0.489, 0.2491, 0.5933], ["Cl", "2i", 0.098, 0.0237, 0.3017], ["Cl", "2i", 0.1539, 0.7212, 0.994], ["Cl", "2i", 0.2881, 0.1945, 0.9431]], "relaxed_in": "r²SCAN+rVV10", "starting_structure": "a calculated one from the Materials Project"}, "ground_state": {"method": "r²SCAN+rVV10", "program": "dft", "energy_above_hull_meV_per_atom": 0, "magnetic_order": "none"}, "notes_on_the_results": {"notes": ["By Löwdin's projections, Sb's valence shell holds 1.28 s and 2.16 p electrons, of which the p orbital along the axis of Vzz holds 0.72 electrons, and the two across it 0.72 each on average. These counts move charge from anions to cations, so they compare only between sites with like neighbours, and to about 0.03 electron. In our tests an imbalance of under 0.2 electron followed the gradient poorly. In a few test crystals an s electron was worth about −19 mm/s of shift, and a p electron +1.", "The remaining notes are on the crystal's structure and ground state.", "In our tests on crystals of molecules, so narrow a gap in r²SCAN+rVV10 was typically 25 to 40% narrower than HSE06's, which may itself be too narrow."]}, "run_times": {"this_property": ["r²SCAN+rVV10 single point with electric field gradients (12 atoms, 120 k-points): 11 s on 16 vCPUs (AMD EPYC).", "r²SCAN+rVV10 single point (12 atoms, 120 k-points): 20 s on 16 vCPUs (AMD EPYC).", "Together these used 8.3 vCPU-minutes."]}}